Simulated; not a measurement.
{"material": "amorphous Ta₅₈Bi₂₅Zn₉Al₈ oxide", "nominal_atomic_percent": {"Al": 2.64, "Bi": 8.24, "O": 67.05, "Ta": 19.11, "Zn": 2.97}, "how_its_cells_were_made": "The learned potential PET-MAD-S 1.6 cooled 6 melts of about 100 atoms (starting temperature 4100 to 4400 K) at 90 to 98 K/ps, with its pressure corrected to DFT's, to 45% of their starting temperature, and then to 300 K in a few ps. VASP, in r²SCAN+rVV10 without spin, then relaxed each glass's atoms and volume at 0 K. Springs kept the hot anions from pairing. So fast a quench leaves more disorder than a real glass has, and the composition may really crystallise or unmix.", "cell": "Number 6 of 6. One cell's values scatter about the glass's.", "atoms_in_the_cell": {"Al": 3, "Bi": 8, "O": 67, "Ta": 19, "Zn": 3}, "structure": {"method": "A learned potential's quench, last relaxed in r²SCAN+rVV10 by our DFT code.", "cubic_cell_side_angstrom": 10.969, "positions_angstrom": {"Al": [[4.47, 8.63, 0.93], [1.0, 9.48, 0.41], [3.81, 3.56, 4.73]], "Bi": [[3.51, 0.48, 9.86], [0.64, 3.85, 6.04], [6.33, 0.25, 2.93], [1.02, 9.54, 8.18], [0.79, 7.81, 4.57], [9.37, 7.19, 8.06], [7.95, 4.18, 2.13], [6.94, 2.12, 10.19]], "O": [[10.92, 9.36, 6.04], [2.71, 4.73, 3.99], [5.54, 1.32, 6.0], [1.51, 10.62, 10.08], [2.81, 1.05, 2.44], [10.68, 10.32, 1.28], [10.07, 0.36, 7.87], [0.62, 7.89, 10.82], [4.69, 4.05, 6.16], [9.01, 7.99, 1.03], [5.56, 2.73, 8.21], [2.38, 4.97, 6.71], [4.54, 2.78, 3.33], [10.87, 2.51, 10.15], [8.46, 3.54, 10.9], [9.45, 3.63, 4.47], [4.41, 6.27, 7.84], [9.04, 6.22, 10.13], [3.74, 10.27, 4.76], [10.88, 1.42, 5.38], [7.94, 1.77, 3.03], [8.3, 1.24, 5.84], [3.04, 8.19, 8.74], [7.87, 6.84, 6.25], [7.67, 5.66, 3.87], [9.63, 10.78, 3.92], [7.55, 8.77, 9.55], [5.76, 7.69, 4.74], [6.27, 8.02, 1.3], [2.81, 2.82, 8.42], [6.71, 10.25, 4.74], [10.09, 9.2, 9.17], [5.66, 3.48, 0.99], [3.36, 4.41, 1.1], [7.1, 0.52, 8.29], [8.55, 8.43, 4.12], [8.29, 2.75, 8.51], [1.33, 5.95, 1.79], [0.19, 4.96, 10.49], [9.6, 5.39, 1.85], [5.0, 5.64, 2.57], [4.84, 1.09, 0.67], [7.37, 3.79, 6.15], [2.53, 2.33, 10.97], [10.56, 2.13, 2.21], [5.87, 6.81, 9.92], [3.17, 0.02, 7.56], [0.59, 7.13, 8.02], [8.38, 9.6, 6.87], [4.92, 4.49, 9.73], [1.29, 9.75, 3.74], [2.51, 7.75, 6.18], [0.25, 3.74, 8.18], [2.93, 7.6, 3.48], [4.77, 9.32, 10.24], [10.38, 5.68, 5.72], [7.0, 5.66, 0.79], [10.78, 7.89, 2.53], [2.61, 9.38, 1.16], [5.73, 8.73, 7.22], [2.48, 5.19, 9.23], [7.83, 10.12, 1.93], [2.83, 2.19, 5.42], [3.87, 6.92, 0.75], [8.69, 0.52, 10.45], [9.01, 5.04, 7.84], [4.66, 9.57, 2.44]], "Ta": [[2.36, 6.58, 7.75], [3.8, 0.72, 5.99], [7.54, 7.43, 0.02], [4.96, 8.03, 8.74], [9.83, 10.93, 6.04], [9.57, 4.12, 9.42], [8.57, 10.39, 8.95], [4.15, 4.15, 7.97], [10.73, 6.53, 0.89], [9.42, 9.36, 2.56], [3.97, 2.55, 1.54], [8.5, 5.18, 5.5], [1.52, 3.55, 9.8], [7.21, 8.67, 5.54], [9.66, 1.86, 3.75], [3.06, 5.93, 2.57], [7.07, 2.13, 7.0], [5.09, 5.37, 0.4], [2.86, 10.24, 2.9]], "Zn": [[6.34, 6.95, 3.07], [10.34, 1.18, 0.51], [4.01, 8.17, 5.12]]}}, "density": {"method": "The volume that VASP's r²SCAN+rVV10 gave after the learned potential's quench.", "known_error": "It was 4% from the measured density (root mean square) in 45 oxide glasses and dense films.", "g_per_cm3": 8.13}, "thermal_conductivity": {"method": "Calculated by the harmonic theory of Allen and Feldman, in r²SCAN+rVV10 without spin, by our plane-wave PAW DFT code. That relaxed the cell's atoms again at its volume, to 0.003 eV/Å, and found its force constants by perturbation theory, at 500 eV and Γ. They were interpolated to 4×4×4 wavevectors, with the long-ranged forces of the Born charges. A mode's diffusivity sums its couplings to the others by the heat flux, and we gave that sum's delta function a Gaussian's standard deviation of 1.1 meV, which is four spacings of the lower half of the modes. The modes have Bose–Einstein statistics, and the structure is frozen at every temperature. Anharmonicity, the long free paths of sound waves, any electrons' heat and a film's interfaces are left out.", "known_error": "It usually reads low, and it failed its check on films. For about 55 bulk oxide glasses at room temperature, it gave a median 0.8 of the measured value, and 0.65 to 1.1 for eight in ten. About a quarter of those were measured as diffusivities, which we multiplied by our own heat capacities. For 19 oxide and nitride films the median was 0.8 too, but that range was 0.5 to 1.6, and it predicted the changes between one laboratory's films no better than assuming none. In–Zn and In–Ga–Zn oxides read 0.45 to 0.75, and no oxide of Hf or Zr could be checked. Other temperatures are nearly unchecked, and the cold values can be much lower still, as Si₃N₄'s was at 100 K.", "at_300_k_w_per_m_k": 0.757, "along_x_y_and_z_at_300_k_w_per_m_k": [0.737, 0.765, 0.768], "by_temperature_w_per_m_k": {"100 K": 0.373, "150 K": 0.517, "200 K": 0.624, "250 K": 0.701, "300 K": 0.757, "400 K": 0.828, "500 K": 0.869, "600 K": 0.893}}, "dielectric_response": {"method": "Perturbation theory in r²SCAN+rVV10 by our DFT code, on a shifted 2×2×2 mesh, with the ions' part from the harmonic modes at Γ. One soft mode can dominate that part in a cell.", "known_error": "These weren't themselves checked against measurements. In 356 oxide cells both constants were a median 2% above those of a method in VASP, whose static constant erred by about 25% against measured oxides. That one was 1.6 to 1.8 times too high for five of nine films with much La or Zr, and only 0.4 to 0.6 of the four highest measured constants, those of Nb₂O₅, SrTa₂O₆, LaLuO₃ and a bismuth borate.", "electronic_dielectric_constant": 4.77, "static_dielectric_constant": 29.6, "mean_born_charges_e": {"Al": 3.28, "Bi": 4.61, "O": -2.55, "Ta": 6.15, "Zn": 2.44}}, "run_times": ["r²SCAN+rVV10 relaxation, perturbation theory with a field and Allen–Feldman sums in our DFT code (100 atoms): 575 s on 16 vCPUs (AMD EPYC)."]}